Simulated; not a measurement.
{"formula": "FrCeS2", "space_group": "P6_3/mmc", "property": "refractive index and optical absorption", "method": {"name": "r²SCAN+rVV10 by independent particles, moved to HSE06's gap, without excitons, local fields, phonons or spin–orbit coupling", "program": "dft", "known_error": "We have no test on magnets, and in our tests on 54 other crystals with direct gaps over 1.2 eV, it missed the refractive index measured below the gap by 3% on average."}, "notes": ["Spin–orbit coupling, which is left out, splits a partly filled f shell, and may change the gap and this spectrum markedly.", "The onsets share the error of HSE06's gap. We have no test on such magnets, and in our tests on 44 magnetic insulators of 3d metals HSE06 missed the measured gap by 0.7 eV on average.", "The remaining notes are on the crystal's structure and ground state.", "Nearly all the compounds of Fr from which the hull is built are copies of like elements' compounds, so a missing competing phase is likelier than usual.", "r²SCAN leaves the 4f electron of trivalent Ce at the Fermi level, which can make an insulator a metal. A partly filled 4f shell has several states in r²SCAN, and a calculation can end in one that is up to 0.1 eV per atom above the lowest.", "Beside the open 4f shell of trivalent Ce, Eu or Yb, the gap in r²SCAN+rVV10 usually opens at the 4f levels, and was 4 to 8 times too narrow in our tests on five oxides.", "r²SCAN+rVV10 can choose the wrong magnetic order, or give one to a crystal that really has none."], "caution": "Some of these results are doubtful; see the notes after them.", "structure": {"cell": {"a": 4.269, "c": 16.335}, "sites": [["Fr", "2c", "1/3", "2/3", 0.25], ["Ce", "2a", 0, 0, 0], ["S", "4f", "1/3", "2/3", 0.5917]], "relaxed_in": "r²SCAN+rVV10", "starting_structure": "a guess, made by putting other elements into another crystal's structure, with its cell estimated from like compounds, by learned potentials and a fit to DFT's volumes"}, "values": {"refractive_index_at_long_wavelengths": 2.04, "electronic_permittivity": 4.16, "refractive_index_at_589_nm": 2.1, "refractive_index_at_589_nm_by_polarisation": {"across c": 2.12, "along c": 2.05}, "birefringence_at_long_wavelengths": 0.061, "birefringence_at_589_nm": 0.073, "abbe_number": 21, "onset_of_direct_absorption_at_1_per_μm_eV": 2.92, "onset_above_band_gap_eV": 0.06, "onset_of_direct_absorption_at_10_per_μm_eV": 5.31, "direct_absorption_at_589_nm_per_μm": 0, "efficiency_of_an_ideal_solar_cell_0.5_μm_thick_by_direct_absorption_percent": 4.8}, "ground_state": {"method": "r²SCAN+rVV10", "program": "dft", "energy_above_hull_meV_per_atom": 0, "magnetic_order": "ferromagnetic", "kind_of_order_is_decided_in_this_method": false}, "notes_on_the_results": {"notes": ["Every transition is moved up by 2.16 eV, which makes the least direct gap 2.86 eV, as in HSE06. That is also its band gap.", "The transition across r²SCAN+rVV10's least direct gap, at M, is weak: its Kane energy 2|p|²/m is 0.03 eV, as a mean over polarisations (0.04 across c and 0.01 along c). That is summed over the 2 transitions within about 0.03 eV of the lowest. The first transition at that point whose mean Kane energy is 1 eV or more lies 2.29 eV higher.", "Some polarisation reaches 1 per μm at 2.90 eV, and at 3.07 eV all of them do, a spread of 0.17 eV. By axis, it is first reached at 2.90 eV across c and 3.07 eV along c.", "Up to 10 eV, the mean ε₂, smoothed by 0.1 eV, has peaks of 0.48 at 3.1 eV, 5.2 at 6.2 eV and 7.9 at 8.8 eV.", "Sunlight (AM1.5G) offers 2.7 mA/cm² above the band gap of 2.86 eV, of which a film 500 nm thick on a mirror, with no reflection at its front, absorbs 2.0. With only the radiative loss of a perfect absorber with that gap, a film's efficiency would be 4.8%. That is as uncertain as the absorption near the edge.", "The shift exceeds the gap that it corrects, so the strength of the absorption near the edge is uncertain. Where that absorption is strong, the index is uncertain too, even at long wavelengths. In a magnet one shift for all transitions is crude, and those within an ion's own shell, which colour many such crystals, are missing. r²SCAN+rVV10 misplaces the f levels of Ce, so the transitions from or to them are unreliable.", "The remaining notes are on the crystal's structure and ground state.", "The magnetic order is undecided, since the lowest states are too close to rank with confidence.", "The gap depends on the order: in r²SCAN+rVV10 and on the same k-points, another state, with opposed spins and no net moment, has a gap that is 0.08 eV wider."]}, "run_times": {"this_property": ["HSE06 single point with band energies (8 atoms, 50 k-points, bands at 4 k-points, spin-polarised): 6.2 min on 16 vCPUs (Intel Xeon).", "r²SCAN+rVV10 single point with independent-particle optics, 2 runs (8 atoms, 432 k-points, spin-polarised): 43 s (1 k-point for the optics, 38 empty bands) and 4.0 min (69 empty bands, k·p interpolation between the k-points) on 16 vCPUs (Intel Xeon).", "Together these used 2.9 vCPU-hours."]}}